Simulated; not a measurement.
{"formula": "HfMoMn4", "space_group": "F-43m", "property": "magnetic ordering temperature, exchange couplings and magnons", "method": {"name": "r²SCAN linear response, with a classical Monte Carlo", "program": "The DFT code and UppASD 6.0.2"}, "notes": ["The spins are turned slightly, with all the electrons free to relax, and the energy is mapped on E = −Σ J e·e over pairs of unit vectors, so a positive J favours parallel spins.", "The model leaves out anisotropy, which can hold a collinear order against a small gain.", "The Curie–Weiss temperature is much rougher than an ordering temperature, and can have the wrong sign where couplings compete.", "A coupling's neighbours are the number of such pairs that an atom of its first site has, on average.", "The values leave out spin–orbit coupling.", "The remaining notes are on the crystal's structure and ground state.", "r²SCAN can give a metal moments that are too large, or that the real one lacks, and can choose the wrong order.", "r²SCAN's large moments on Mn made several metals' volumes over 5% too large in our tests."], "caution": "Some of these results are doubtful; see the notes after them.", "values": {"neel_temperature_K": null, "mean_field_temperature_K": null, "curie_weiss_temperature_K": -2130, "model_keeps_the_order": false, "magnon_bandwidth_meV": null, "mean_spins_with_what_they_induce_μB": {"Mn": 2.63}, "chief_couplings": [{"pair": "Mn–Mn", "distance_Å": 2.51, "neighbours": 6, "spins": "67% opposed", "J_meV": {"from": -93.7, "to": -6.0}}, {"pair": "Mn–Mn", "distance_Å": 4.34, "neighbours": 12, "spins": "33% opposed", "J_meV": {"from": -28.3, "to": -2.2}}, {"pair": "Mn–Mn", "distance_Å": 5.02, "neighbours": 12, "spins": "67% opposed", "J_meV": {"from": -26.0, "to": 10.6}}, {"pair": "Mn–Mn", "distance_Å": 5.61, "neighbours": 12, "spins": "67% opposed", "J_meV": {"from": -22.3, "to": 1.1}}, {"pair": "Mn–Mn", "distance_Å": 6.63, "neighbours": 24, "spins": "33% opposed", "J_meV": {"from": -1.6, "to": 3.3}}, {"pair": "Mn–Mn", "distance_Å": 7.52, "neighbours": 18, "spins": "67% opposed", "J_meV": {"from": -3.6, "to": 1.8}}]}, "structure": {"cell": {"a": 7.093}, "sites": [["Hf", "4a", 0, 0, 0], ["Mo", "4c", 0.25, 0.25, 0.25], ["Mn", "16e", 0.6249, 0.6249, 0.6249]], "relaxed_in": "r²SCAN", "starting_structure": "a calculated one from the Alexandria database"}, "ground_state": {"method": "r²SCAN", "program": "dft", "energy_above_hull_meV_per_atom": 82, "magnetic_order": "antiferromagnetic"}, "notes_on_the_results": {"notes": ["In this calculation it is a metal.", "All of one atom's couplings add up to: Mn +197 meV. In such a sum each counts as positive where it favours this order. The model fades them out between 12 and 24 Å, and each sum is of the faded ones, though the chief couplings are given whole. Pairs that the crystal's symmetry relates have different couplings in this order, which no Heisenberg model on a rigid lattice would give. One cause may be that the order strains the cell, so that the pairs' lengths differ from those listed by up to 0.13 Å. The couplings are therefore averaged for all but the magnons, and then add up to: Mn +121 meV. In the model, parallel spins lie 337 meV per spin above this order, with the structure held.", "Cooled in UppASD, the model ends in a spiral or canted state, 3.1 meV per spin below this order. That gain is 4.8% of the cooled state's energy. In that state the Mn–Mn pairs at 2.51 Å that are opposed in this order have a mean cosine of −0.50, and the Mn–Mn pairs at 2.51 Å that are parallel in this order have a mean cosine of 0.00.", "In a classical Monte Carlo (UppASD) the cooled state orders at 133 K, against 493 K in mean field. Since that state isn't the collinear order that was calculated, neither of its temperatures is given as a value. Couplings from small turns may not hold so far from the calculated order, so they suggest only that turning some spins would lower it.", "The response is on a k-mesh of 500 points, with a smearing of 0.1 eV.", "A metal's distant couplings converge slowly. In our test on 142 metals of up to 16 atoms, by the force theorem, a k-mesh 1.5 times as fine, with the couplings faded out by 36 Å, changed the mean-field temperature by a median 1%. It changed those stiffnesses and magnon speeds that we would give as values by a median 3%, and one in ten by over 14%, and it reversed the order's stability against small turns in 9 of the metals.", "The remaining notes are on the crystal's structure and ground state.", "In its magnetic order, a distortion strains the crystal by up to 1.0% and shifts atoms by up to 0.05 Å, which is averaged out in the structure that is given."]}, "run_times": {"this_property": ["r²SCAN single point (12 atoms, 96 k-points, spin-polarised, light settings): 18 s on 4 vCPUs (AMD EPYC).", "r²SCAN single point with exchange couplings (12 atoms, 500 k-points, spin-polarised): 73 min on 16 vCPUs (Intel Xeon).", "UppASD, classical Heisenberg Monte Carlo temperature scan with the model's ground state and spin waves (8 spins and 10,352 couplings per cell, supercells of some thousands of spins): 12 min on 4 vCPUs (AMD EPYC).", "Together these used 20 vCPU-hours."]}}